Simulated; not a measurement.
{"formula": "Ba7Ge(BO3)6", "space_group": "R-3", "property": "lattice thermal conductivity", "of": {"temperature_K": 600}, "method": {"name": "the phonons' Boltzmann equation with three-phonon, four-phonon and isotope scattering, and wave-like tunnelling between branches, on forces from r²SCAN", "program": "The DFT code, phono3py 4.13 and FourPhonon 1.3, with our own scripts for the force constants", "known_error": "In our test of r²SCAN near 300 K on 7 crystals with such strongly damped phonons, it was typically a factor of 1.4 from the measured value, and mostly too low."}, "notes": ["The crystal is taken as perfectly ordered, and any mixing of its elements on one kind of site, as in a solid solution, would usually lower the conductivity, and greatly if their masses differ widely.", "The conductivity is a mean over directions, for the perfect lattice as it is at 0 K, whether or not that survives to this temperature.", "The force constants were fitted to the forces in 48 randomly displaced supercells, with Born charges found by perturbation theory with r²SCAN.", "The strongest bonds set the cubic forces' share, which says little of a loosely held atom.", "The carriers' medians are weighted by the heat that each mode carries, and that of the free path needn't be the product of the other two. These medians follow whichever modes still carry the heat, so more scattering can raise them.", "Branches are counted from the lowest at each wavevector.", "The phonons' mesh has 135 wavevectors, and a listed mode's share of the heat is that of all its equivalent wavevectors together. The modes nearest Γ also stand for the longer waves that the mesh misses, so their shares, and those of the lowest frequencies, depend on the mesh. The four-phonon rates are sampled at random, so the lifetime and share of a mode that is scattered mostly that way can be far off.", "Tunnelling between branches is in the conductivity, and is left out of the shares of the heat and of the medians.", "An element's sites are numbered in the order in which the structure lists them.", "Wavevectors q are in the reciprocal axes of the conventional cell.", "The remaining notes are on the crystal's structure and ground state.", "The gap in r²SCAN is typically 20 to 30% too narrow, by our tests."], "caution": "Some of these results are doubtful; see the notes after them.", "structure": {"cell": {"a": 13.019, "c": 9.494}, "sites": [["Ba", "3a", 0, 0, 0], ["Ba", "18f", 0.0362, 0.4694, 0.2989], ["Ge", "3b", 0, 0, 0.5], ["B", "18f", 0.0575, 0.1856, 0.2571], ["O", "18f", 0.0101, 0.2532, 0.212], ["O", "18f", 0.0285, 0.1375, 0.3948], ["O", "18f", 0.0338, 0.8643, 0.1776]], "relaxed_in": "r²SCAN", "starting_structure": "a guess, made by putting other elements into another crystal's structure, and relaxing or resizing it with learned potentials"}, "values": {"conductivity_W_per_m_K": 0.86, "conductivity_by_axis_W_per_m_K": {"a": 0.83, "b": 0.83, "c": 0.9}, "isotopically_pure_conductivity_W_per_m_K": 0.86, "conductivity_in_100_nm_grains_W_per_m_K": 0.81, "conductivity_by_axis_within_one_100_nm_grain_W_per_m_K": {"a": 0.79, "b": 0.79, "c": 0.85}, "frequency_below_which_heat_is_carried_in_100_nm_grains_cm-1": {"50%": 41, "90%": 170}, "percent_of_heat_by_the_lowest_three_branches_in_100_nm_grains": 67, "lattice_thermal_diffusivity_mm2_per_s": 0.34, "isochoric_heat_capacity_MJ_per_m3_K": 2.49, "heat_carriers": {"median_free_path_nm": 8.3, "median_speed_km_per_s": 2.0, "median_lifetime_ps": 3.6, "percent_of_heat_capacity_that_carries_half_the_heat": 0.42}, "frequency_below_which_heat_is_carried_cm-1": {"50%": 39, "90%": 150}, "percent_of_heat_by_frequency_cm-1": {"0 to 50": 68, "50 to 100": 16, "100 to 150": 6, "150 to 200": 2, "200 to 250": 1, "250 to 300": 3, "over 300": 4}, "percent_of_heat_by_branch": {"1": 24, "2": 28, "3": 19, "4": 2, "5": 1, "6": 1, "7 to 96": 26}, "modes_that_carry_the_most_heat": [{"branch": 3, "at": "q = (1/3, 0, 0)", "equivalent_wavevectors": 6, "frequency_cm-1": 43, "speed_km_per_s": 3.7, "lifetime_ps": 3.6, "percent_of_heat": 9.8}, {"branch": 2, "at": "q = (1/3, 0, 0)", "equivalent_wavevectors": 6, "frequency_cm-1": 24, "speed_km_per_s": 2.4, "lifetime_ps": 7.6, "percent_of_heat": 8.5}, {"branch": 1, "at": "q = (0, 1/3, 1/5)", "equivalent_wavevectors": 6, "frequency_cm-1": 28, "speed_km_per_s": 2.1, "lifetime_ps": 9.7, "percent_of_heat": 6.9}, {"branch": 3, "at": "q = (0, 0, 1/5)", "equivalent_wavevectors": 2, "frequency_cm-1": 37, "speed_km_per_s": 4.7, "lifetime_ps": 6.3, "percent_of_heat": 6.3}, {"branch": 2, "at": "q = (0, 1/3, 1/5)", "equivalent_wavevectors": 6, "frequency_cm-1": 29, "speed_km_per_s": 2.0, "lifetime_ps": 7.4, "percent_of_heat": 4.9}, {"branch": 1, "at": "q = (1/3, 0, 0)", "equivalent_wavevectors": 6, "frequency_cm-1": 22, "speed_km_per_s": 2.1, "lifetime_ps": 5.7, "percent_of_heat": 4.8}, {"branch": 2, "at": "q = (1/3, 0, 1/5)", "equivalent_wavevectors": 6, "frequency_cm-1": 30, "speed_km_per_s": 2.2, "lifetime_ps": 5.1, "percent_of_heat": 3.9}, {"branch": 1, "at": "q = (1/3, 0, 1/5)", "equivalent_wavevectors": 6, "frequency_cm-1": 28, "speed_km_per_s": 2.0, "lifetime_ps": 4.8, "percent_of_heat": 3.0}], "heat_capacity_weighted_anharmonic_linewidth_percent_of_frequency": 6.6, "cubic_forces_at_classical_thermal_displacements_percent_of_harmonic": 20, "four_phonon_percent_of_heat_carrying_phonons_scattering": 20, "tunnelling_percent_of_conductivity": 53}, "ground_state": {"method": "r²SCAN", "program": "dft", "energy_above_hull_meV_per_atom": 9, "magnetic_order": "none"}, "notes_on_the_results": {"notes": ["The conductivity would be 12% higher without four-phonon scattering, and unchanged in the relaxation-time approximation.", "Our own correction for the longest sound waves, which phono3py's mesh samples poorly, gives 10% of the conductivity.", "The grains' walls are taken to scatter every phonon. The conductivity in grains includes 0.45 W/(m K) of tunnelling, which was calculated again with the walls' scattering added to the modes' widths. The values by axis within one grain include tunnelling.", "Tunnelling isn't calculated again for the mean values without four-phonon scattering and with one isotope of each element, but is held at 0.45 W/(m K).", "By the fitted force constants, the lowest optical mode at Γ is 62 cm⁻¹, with 89% of its kinetic energy on Ba (84% on Ba2); and the lowest mode of the waves that double the cell, at q = (1/2, 0, 1/2), is 43 cm⁻¹, with 82% of its kinetic energy on Ba (82% on Ba2) and 11% on O. A mode can be low because its atoms are heavy, so these shares needn't show which atom is held most loosely.", "At 600 K its phonons are strongly damped. Heat then also shifts their frequencies, which is left out, and can change the value by a third or more.", "A separate calculation of its harmonic spectrum, by frozen waves, found no imaginary mode at its own wavevectors."]}, "run_times": {"this_property": ["Drawing of randomly displaced supercells: 3 s on 4 vCPUs (AMD EPYC).", "r²SCAN single point, 52 runs: from 8 s (96 atoms, 2 k-points) to 52 s (160 atoms, 2×2×2 k-mesh) on 16 vCPUs, summing to 16 min.", "r²SCAN DFPT permittivity and Born charges with their ground state (32 atoms, 3×3×3 k-mesh, further k-points of its own for the field's response): 22 s on 16 vCPUs (AMD EPYC).", "phono3py and FourPhonon, phonon Boltzmann transport with three-phonon scattering and randomly sampled four-phonon processes, after a fit of force constants to given forces (32 atoms, 135 three-phonon q-points): 6.5 min on 16 vCPUs (AMD EPYC).", "Together these used 6.0 vCPU-hours."]}}